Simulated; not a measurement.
{"property": "capture of carriers at a defect's level", "host": "monoclinic HfO₂", "formula": "HfO2", "space_group": "P2_1/c", "defect": "an interstitial Cu", "symbol": "Cu_i", "level": "(0/-1)", "series": ["Capture at the levels of Cu_i in monoclinic HfO₂", "Capture at the (0/-1) level of Cu_i in monoclinic HfO₂, alone and with a neighbouring defect", "Capture at the (0/-1) level of interstitials in monoclinic HfO₂", "Capture at the (0/-1) level of interstitial Cu, in several hosts"], "method": "Every value is calculated by DFT, and not measured, in our plane-wave PAW DFT code. Each is under its method's name: the screened hybrid HSE06; DD-r²SCAN, which is r²SCAN with a share of 1/ε∞ = 0.22 of unscreened exact exchange; the middle-range hybrid HISS; or plain r²SCAN, whose gap is too narrow. The cell has 144 sites, on r²SCAN's lattice, with one mean-value k-point and smooth cutoffs centred on 510 eV (HSE06 and HISS) and 540 eV (DD-r²SCAN and r²SCAN). Each charge's start came from a search of many sites, shapes and spins in r²SCAN and HSE06, on an earlier build. HSE06 relaxed those starts. To find two states that a downhill path joins, one charge's structure is then given the other charge and relaxed. Each method relaxed both states at those spins, and followed each along the line through the minima, with closed shells kept unpolarised. Lower electronic states were searched for at both minima's structures, and not at the other points. The points take a looser SCF tolerance than the default, which moved a test's energy by under 0.2 meV. Where the carrier leaves its orbital on the defect, the difference of the two curves is extended as a straight line. Levels have Kumagai and Oba's correction (Phys. Rev. B 89, 195205), and count from that method's own band edges. The ions beyond the cell are added, as a second vibration that a point charge displaces, to the relaxation energies, Huang–Rhys factors, light, barriers and cross-sections. Cross-sections follow Alkauskas, Yan and Van de Walle (Phys. Rev. B 90, 075202), on each method's anharmonic curves. All take HSE06's electron–phonon coupling with the bands within 26 meV of the edge, uncorrected for the cell's charge, and a point charge's Sommerfeld factor at HSE06's harmonic mean mass. That analysis is by our own code. There is no spin–orbit coupling, dispersion term, vibrational entropy or narrowing of the gap by vibrations.", "lab_check": {"result": "This kind missed most of the marks that were set before it was compared with measurements. Only its levels passed. The figures are HSE06's, mostly for Si, Ge and GaN, and no gate oxide or silicon nitride was checked.", "levels": "Passed in HSE06 and DD-r²SCAN, and missed in the other two. 55 of 57 were found, and missed by 0.13 eV on average (10% of the gap), and by up to 0.67. DD-r²SCAN's missed by 0.13, HISS's by 0.18 and r²SCAN's by 0.28. Differences within a host missed by 0.14 eV, which is 90% of their mean size, though those over 0.2 eV had the right sign in 93% of pairs. The only three in oxides (Ga₂O₃ and ZnO) were all about 0.4 eV too shallow (34 to 71% of their depth). HSE06's gaps of GaN and AlN are 8% too narrow, and the other hybrids' 5 to 16% too wide. Oxides' gaps may be further off.", "relaxation_energies": "Missed. 20 were too large by 0.17 eV on average (53% of the measured mean), as an offset and not a factor, and the other hybrids' were larger still. In GaN about 0.07 eV of that comes from how the measured ones are defined. Changes within a host were good to 28%, and those over 0.1 eV had the right sign in 96% of pairs. Ten phonon energies were 37% too low, largely as they leave out the ions beyond the cell.", "light": "Missed. All 16 energies were too low, by 0.45 eV on average (17%; DD-r²SCAN's missed by 12% and HISS's by 11%) and by up to 1.3 in ZnO, though changes over 0.2 eV within a host all had the right sign. Ten widths in GaN were within 11% on average, but their order was unreliable.", "cross_sections": "Missed badly. 30 of 44 got a value. The 16 that release under three times their relaxation energy were off by a median factor of 10, and by up to 10⁵. The other 14 were off by a median factor of about 6,000, and by up to 10¹⁰ or more, nearly all too low, as were all 7 at attractive centres.", "barriers": "Missed. The cross-sections' own had a value for only 11, which missed by 0.02 eV on average, or as much as their size. Of the 16 classical barriers on the curves, 8 were under 0.1 eV, and the rest were 0.12 to 2.3 eV. So a high barrier or a small cross-section here doesn't show that the real capture is slow."}, "known_error": "A random sample, of 69 levels of 25 defects, was repeated in HSE06 in a cell about twice as large, at one k-point. In gaps over 2 eV the levels moved by 0.3% of the gap on average, the relaxation energies by 1.5% of their mean and the barriers by 5% of theirs. In narrower gaps those were 1.3%, 7% and 27%, the last mostly in a few cases. Cross-sections typically moved under twofold, but at worst by over 10⁵ (in Ge). By the later, fuller set of those repeats, about one in nine distances between the minima, and one in seven Huang–Rhys factors, moved by 10% or more. Searching 26 crossings in all coordinates changed their barriers by about 20% of their mean, and lowered 5 by over 0.1 eV. In a small cell, VASP's HSE06 repeated 172 sums of the two relaxation energies to 0.3% of their mean in the wider gaps, and to 0.5% in the narrower. In one more it ended in another electronic state, and was 55% higher. A barrier that rests on an extended curve is rough. Searching 61 defects again, with three times the random moves, found a lower state at 7 of their 183 stable charges (4%).", "definitions": "Q is the mass-weighted distance along the straight line from the higher charge's minimum (x = 0) to the lower's (x = 1). A charge's relaxation energy is its energy at the other's structure above its own minimum. Its phonon energy is from the cell's curvature along Q about that minimum, and its Huang–Rhys factor counts the phonons in its relaxation. A barrier on the curves is the least classical energy at which the two states meet, with the carrier at its band's edge. Tunnelling or a crossing off the line can make a real activation energy far lower, and a repulsive centre's field adds to it. Marcus's is (released − λ)²/4λ, for the mean relaxation energy λ, where the two are within twofold. A capture is inverted if it releases more than the final charge's relaxation energy. Light's energies are vertical ones, between the level and that band's edge. They're given where they lie in the gap and both charges keep the carrier on the defect, and don't show that it glows. A width is at half height, for a Gaussian. It takes one vibration along the line for all those in the cell, and so is narrower than they would give wherever soft and stiff ones both take part. A cross-section is for direct capture by many phonons alone, into one final structure, and is the coefficient over √(3kT/m), with the density-of-states mass. It leaves out capture through excited or hydrogen-like states, other vibrations, Auger capture and light, so a real one can be far larger. The carrier is taken to be in its band, though many oxides trap holes by themselves. A host's atom between the sites, with an empty site beside it, has sometimes just swung aside by about 1 Å, with its bonds whole. A small v is a vacancy.", "notes_with_values_in_HSE06_unless_they_name_another_method": ["In this host HSE06 traps a hole with no defect, about 0.11 eV from its band's edge. So a defect binds one only by as much as its level is deeper than that.", "Some of these results are doubtful; see the notes after them."], "band_gap_eV": {"HSE06": 5.72, "DD-r²SCAN": 6.58, "HISS": 6.58, "r²SCAN": 4.59}, "level_above_valence_band_eV": {"HSE06": 4.72, "DD-r²SCAN": 5.26, "HISS": 5.47, "r²SCAN": 3.88}, "distance_between_the_minima_u½Å": {"HSE06": 2.56, "DD-r²SCAN": 2.57, "HISS": 2.6, "r²SCAN": 2.59}, "longest_move_of_an_atom_Å": {"HSE06": 0.15, "DD-r²SCAN": 0.15, "HISS": 0.14, "r²SCAN": 0.16}, "part_of_each_relaxation_energy_from_ions_beyond_the_cell_eV": 0.28, "states": [{"charge": 0, "net_spin_μB": 1, "structure_in_HSE06": "One Cu lies between the sites, with 4 O at 1.95 to 2.37 Å and 4 Hf at 2.57 to 2.74 Å.", "relaxation_energy_eV": {"HSE06": 1.0, "DD-r²SCAN": 1.03, "HISS": 1.07, "r²SCAN": 0.95}, "phonon_energy_meV": {"HSE06": 29, "DD-r²SCAN": 30, "HISS": 30, "r²SCAN": 28}, "Huang_Rhys_factor": {"HSE06": 28.0, "DD-r²SCAN": 28.0, "HISS": 29.0, "r²SCAN": 27.0}}, {"charge": -1, "net_spin_μB": 0, "structure_in_HSE06": "One Cu lies between the sites, with 4 O at 1.95 to 2.39 Å and 5 Hf at 2.55 to 2.81 Å.", "relaxation_energy_eV": {"HSE06": 0.94, "DD-r²SCAN": 0.99, "HISS": 1.02, "r²SCAN": 0.86}, "phonon_energy_meV": {"HSE06": 31, "DD-r²SCAN": 31, "HISS": 32, "r²SCAN": 29}, "Huang_Rhys_factor": {"HSE06": 25.0, "DD-r²SCAN": 26.0, "HISS": 27.0, "r²SCAN": 23.0}}], "electron_capture": {"reaction": "Cu_i(0) + e⁻ → Cu_i(-1)", "centre": "neutral", "energy_released_eV": {"HSE06": 0.99, "DD-r²SCAN": 1.32, "HISS": 1.11, "r²SCAN": 0.71}, "barrier_rests_on_an_extended_curve_in": "HSE06", "barrier_on_the_curves_eV": {"HSE06": 0.0, "DD-r²SCAN": 0.04, "HISS": 0.0, "r²SCAN": 0.01}, "Marcus's_barrier_eV": {"HSE06": 0.0, "DD-r²SCAN": 0.02, "HISS": 0.0, "r²SCAN": 0.01}, "emitted_light_eV": {"HSE06": 0.05, "DD-r²SCAN": 0.34, "HISS": 0.08}, "absorbed_light_that_frees_the_carrier_eV": {"HSE06": 2.0, "DD-r²SCAN": 2.36, "HISS": 2.18, "r²SCAN": 1.65}, "direct_multiphonon_cross_section_at_300_K_cm²": {"HSE06": 2.6e-14, "DD-r²SCAN": 1.2e-14, "HISS": 2.6e-14, "r²SCAN": 2.1e-14}, "its_range_among_the_hybrids_in_decades": 0.3, "in_HSE06": {"coupling_eV_per_u½Å": 0.037, "coupling_taken_at": "Cu_i(-1)", "Sommerfeld_factor_at_300_K": 1.0, "coefficient_at_300_K_cm³_per_s": 2.5e-07, "cross_section_cm²": {"150 K": 4.1e-14, "450 K": 1.9e-14}, "its_activation_energy_near_300_K_eV": -0.02}}, "hole_capture": {"reaction": "Cu_i(-1) + h⁺ → Cu_i(0)", "centre": "attractive", "energy_released_eV": {"HSE06": 4.72, "DD-r²SCAN": 5.26, "HISS": 5.47, "r²SCAN": 3.88}, "barrier_on_the_curves_eV": {"HSE06": "over 2.5", "DD-r²SCAN": "over 2.5", "HISS": "over 2.5", "r²SCAN": "over 2.5"}, "Marcus's_barrier_eV": {"HSE06": "over 2.5", "DD-r²SCAN": "over 2.5", "HISS": "over 2.5", "r²SCAN": 2.46}, "emitted_light_eV": {"HSE06": 3.72, "DD-r²SCAN": 4.22, "HISS": 4.4, "r²SCAN": 2.93}, "its_width_at_0_K_eV": {"HSE06": 0.5, "DD-r²SCAN": 0.51, "HISS": 0.52, "r²SCAN": 0.49}, "absorbed_light_that_frees_the_carrier_eV": {"HSE06": 5.67, "DD-r²SCAN": 6.24, "HISS": 6.49}, "doubts_on_the_cross_section": "In HSE06 the capture releases over three times its relaxation energy, where one vibration gives far too little, and other routes usually take over. An attractive centre often captures much faster through its hydrogen-like states.", "direct_multiphonon_cross_section_at_300_K_cm²": {"HSE06": "under 1e-24", "DD-r²SCAN": "under 1e-24", "HISS": "under 1e-24", "r²SCAN": "under 1e-24"}, "in_HSE06": {"coupling_eV_per_u½Å": 0.0045, "coupling_taken_at": "Cu_i(0)", "Sommerfeld_factor_at_300_K": 15.0}}, "agreement_between_methods": {"the_level_lies": {"in the gap's upper half": "HSE06, DD-r²SCAN, HISS and r²SCAN"}, "the_lower_barrier_on_the_curves_is": {"the electron's": "HSE06, DD-r²SCAN, HISS and r²SCAN"}, "the_electron's_capture_is": {"inverted": "HSE06, DD-r²SCAN and HISS", "not inverted": "r²SCAN"}, "the_hole's_capture_is": {"inverted": "HSE06, DD-r²SCAN, HISS and r²SCAN"}, "range_of_λ_among_the_hybrids_as_percent_of_its_mean": 7}, "atoms_in_HSE06": {"orbital_that_takes_the_carrier": "By Löwdin's projections at x = 0.5 and one k-point, which can make like atoms differ, it has 20% on Hf1 (mostly d), 18% on Cu1 (mostly s), 16% on Hf3 (mostly d), 10% on Hf5 (mostly d) and 5% on O2 (mostly p), and 3% on the half of the atoms that is furthest from the defect.", "bonds_and_near_distances_that_change_most_Å_from_0_to_-1": ["O3–Cu1 2.209 → 2.391", "Hf3–Cu1 2.695 → 2.583", "Hf6–O3 2.096 → 2.027", "Hf3–O8 2.180 → 2.248", "Hf5–Cu1 2.873 → 2.808", "Hf1–O7 2.130 → 2.192"], "columns": "atom | place at x = 0, in Å from the defect's middle | move to x = 1, in Å | moments at x = 0 and 1, in μB | Bader charges likewise", "nearest_atoms": ["Cu1 | 0.00 0.00 0.00 | -0.03 -0.05 0.07 | 0.21 0.00 | 0.31 -0.07", "O1 | -1.21 1.52 0.13 | 0.00 -0.02 0.00 | 0.00 0.00 | -1.35 -1.35", "O2 | -0.81 -1.31 1.21 | -0.08 -0.08 0.10 | 0.06 0.00 | -1.32 -1.33", "O3 | 1.72 1.07 -0.89 | 0.07 0.08 -0.04 | 0.07 0.00 | -1.40 -1.40", "O4 | 1.18 1.09 1.74 | -0.01 0.02 0.03 | 0.01 0.00 | -1.41 -1.41", "Hf1 | 1.04 -0.49 -2.30 | -0.01 0.03 0.08 | 0.18 0.00 | 2.62 2.56", "Hf2 | -2.48 -0.06 0.86 | 0.01 -0.02 0.01 | 0.01 0.00 | 2.72 2.70", "O5 | -0.12 -2.10 -1.64 | 0.03 -0.06 -0.07 | 0.04 0.00 | -1.36 -1.36", "Hf3 | 0.59 -2.62 0.28 | -0.01 0.06 -0.03 | 0.13 0.00 | 2.67 2.57", "O6 | -0.71 0.62 -2.53 | -0.01 0.01 -0.01 | 0.01 0.00 | -1.37 -1.37", "Hf4 | 0.59 2.65 0.36 | 0.01 -0.03 -0.02 | 0.00 0.00 | 2.74 2.74", "Hf5 | 2.77 -0.06 0.75 | -0.07 -0.01 -0.03 | 0.07 0.00 | 2.72 2.67", "Hf6 | 3.25 2.12 -1.85 | 0.04 0.01 -0.03 | 0.02 0.00 | 2.76 2.75", "O7 | 0.26 -1.13 -4.17 | 0.00 0.02 0.01 | 0.00 0.00 | -1.36 -1.36", "O8 | 1.23 -4.09 1.75 | 0.01 0.01 0.01 | 0.00 0.00 | -1.41 -1.41"]}, "curves_in_HSE06": {"columns": "x | Q in u½Å | the cell's energy in eV above its own minimum, of Cu_i(0) | of Cu_i(-1). Brackets mark a point that the curve leaves out, as one charge's electrons are changing their state there or before it, and a dash one that wasn't obtained.", "points": ["-2.94 | -7.52 | (3.808) | –", "-1.73 | -4.44 | (1.077) | –", "-0.98 | -2.50 | 0.545 | (1.720)", "-0.45 | -1.15 | 0.130 | (1.223)", "0.00 | 0.00 | 0.000 | 0.661", "0.25 | 0.64 | 0.043 | 0.388", "0.50 | 1.28 | 0.175 | 0.178", "0.75 | 1.92 | 0.400 | 0.046", "1.00 | 2.56 | 0.718 | 0.000", "1.44 | 3.69 | 1.512 | 0.149", "1.88 | 4.81 | 2.600 | 0.608", "2.32 | 5.96 | 4.008 | 1.405", "2.79 | 7.15 | 5.803 | 2.603"]}, "host_crystal": {"primitive_cell_Å": ["5.1136 0.0000 -0.0068", "0.0000 5.1816 0.0000", "-0.8647 0.0000 5.2237"], "supercell_matrix": [[-1, 2, -1], [1, 2, 1], [2, -1, -1]], "nearest_image_Å": 12.4, "means_over_directions_in_r²SCAN": {"optical_permittivity": 4.55, "static_permittivity": 17.6, "mean_longitudinal_optical_phonon_meV": 83}, "masses_of_one_band_and_valley_in_HSE06": {"electron": {"density_of_states": 1.6, "harmonic_mean": 1.3}, "hole": {"density_of_states": 3.1, "harmonic_mean": 2.7}}}, "notes_on_the_results": {"notes_with_values_in_HSE06_unless_they_name_another_method": ["Cu_i(0) is never the lowest charge (a negative U), by at least 0.14 eV: +1 and -1 are equal at 4.87 eV from the valence band's edge."]}, "run_times": ["HSE06 relaxation and search for lower electronic states in our DFT code, 3 runs (145 atoms): 31 to 38 s each on one H200.", "HSE06 in our DFT code: both charges' relaxations, the points of both curves, and the searches for lower electronic states (145 atoms): 237 s on one H200.", "HSE06 relaxation of the perfect supercell, and band edges in the primitive cell, in our DFT code (144 atoms): 19 s on one H200.", "HSE06 electron–phonon couplings with the band edges in our DFT code (145 atoms): 153 s on one H200.", "DD-r²SCAN in our DFT code: both charges' relaxations, the points of both curves, and the searches for lower electronic states (145 atoms): 387 s on one H200.", "DD-r²SCAN relaxation of the perfect supercell, and band edges in the primitive cell, in our DFT code (144 atoms): 17 s on one H200.", "HISS in our DFT code: both charges' relaxations, the points of both curves, and the searches for lower electronic states (145 atoms): 318 s on one H200.", "HISS relaxation of the perfect supercell, and band edges in the primitive cell, in our DFT code (144 atoms): 49 s on one H200.", "r²SCAN in our DFT code: both charges' relaxations, the points of both curves, and the searches for lower electronic states (145 atoms): 1,325 s on 32 vCPUs (AMD EPYC).", "r²SCAN relaxation of the perfect supercell, and band edges in the primitive cell, in our DFT code (144 atoms): 20 s on 32 vCPUs (AMD EPYC)."]}